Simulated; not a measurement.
{"formula": "La3Ni2PdSn3", "space_group": "P-62m", "property": "optical response and colour of a metal", "method": {"name": "r²SCAN", "program": "dft", "known_error": "In our tests on 21 metals, its reflectance near 633 nm missed the measured one by 4 percentage points in the median, but by 19 to 28 in copper, TiN and AuAl₂, and in an earlier test by 38 in VN."}, "notes": ["The spectrum is that of independent particles, without local fields or spin–orbit coupling. The free electrons' damping isn't calculated, but taken as 0.1 eV. The transitions between bands are smeared by 0.1 eV, and their lifetimes, which would smooth peaks and dips, are left out.", "A reflectance is a flat surface's at normal incidence, and the colour is that of its mirror reflection in daylight. They and ε are means over polarisations. The film is free-standing and has that mean ε, and the sunlight is AM1.5G. The sphere is far smaller than the wavelength, and a value for a range is a mean over photon energy.", "r²SCAN misplaces the f levels of La, so the transitions from or to them are unreliable.", "The lowest plasmon is taken as the first energy at which ε₁ rises through zero with an ε₂ under 2, or under 5 if that zero is sharp. The strongest peak of energy loss can lie far higher. Over 8 eV ε₁ often grazes zero, so the plasmon can be many eV wide, and another zero could have counted. Its energy hasn't been tested against measurement."], "structure": {"cell": {"a": 7.496, "c": 4.22}, "sites": [["La", "3f", 0.419, 0, 0], ["Ni", "2d", "1/3", "2/3", 0.5], ["Pd", "1a", 0, 0, 0], ["Sn", "3g", 0.7467, 0, 0.5]], "relaxed_in": "r²SCAN", "starting_structure": "a calculated one from the Open Quantum Materials Database"}, "values": {"unscreened_plasma_energy_of_free_electrons_eV": 2.07, "least_unscreened_plasma_energy_over_polarisations_eV": 1.62, "polarisation_of_plasmon_and_onset": "along c", "lowest_plasmon_eV": 13.33, "interband_onset_eV": null, "reflectance_percent": {"450 nm": 53, "550 nm": 53, "633 nm": 53, "650 nm": 54}, "permittivity_at_633_nm": {"ε1": 3.3, "ε2": 22}, "interband_ε2": {"0.5 eV": 20, "0.75 eV": 28, "1 eV": 32, "1.25 eV": 32, "1.5 eV": 32, "2 eV": 22, "3 eV": 15, "5 eV": 8.1}, "colour_CIELAB": {"L*": 78, "a*": 1, "b*": 0, "C*": 1}, "sunlight_absorbed_by_an_opaque_piece_percent": 45, "daylight_through_a_10_nm_film_percent": 21, "width_of_hyperbolic_range_eV": 0.0, "absorption_of_a_small_sphere_in_water_um2_per_um3": {"400 to 700 nm": 13, "700 to 1350 nm": 3.8}, "mean_interband_ε2_from_800_to_2500_nm": 30}, "ground_state": {"method": "r²SCAN", "program": "dft", "energy_above_hull_meV_per_atom": 42, "magnetic_order": "none"}, "notes_on_the_results": {"notes": ["The free electrons' plasma energy is 2.07 eV (1.6 across c and 2.7 along c). The plasmon is given for light polarised along c, where the crystal conducts best. That polarisation's ε₁ first rises through zero at 0.45 eV, but with an ε₂ of 22 that is too damped to count as a plasmon. The lowest zero that is sharp, or has little loss, is the plasmon at 13.33 eV.", "Up to 8 eV, the mean ε₂ of the transitions between bands has a local peak of 34 at 1.1 eV. For light polarised along c, the ε₂ of the transitions between bands is already over 1 at 0.3 eV, the lowest energy that is looked at, so no onset is given. A clear window, in which it stays under 1 just above the plasmon, is looked for only where the plasmon lies under 5 eV.", "The absorption of a small sphere of it in water has no strong, clear peak between 0.5 and 5 eV, but rises to 66 μm² per μm³ by 5 eV. The sphere's plasmon needs ε₁ near −3.5 and a small ε₂.", "From 3.73 eV to 4.06 eV, ε₁ is negative for one polarisation and positive for another, and that is the widest of several such stretches. But to count as hyperbolic it has to be larger in size than ε₂ in both, and no such range is 0.05 eV wide. Within that stretch it comes nearest at 3.96 eV, where ε is −2.0 + 12i across c and 0.75 + 12i along c."]}, "run_times": {"this_property": ["r²SCAN single point with independent-particle optics (9 atoms, 360 k-points, 175 bands, k·p interpolation between the k-points): 2.0 min on 4 vCPUs (AMD EPYC)."]}}